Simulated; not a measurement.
{"property": "adsorption energy", "adsorbate": "F2", "adsorbate_name": "fluorine", "adsorbate_formula": "F2", "surface": "bare rutile TiO₂(110)", "series": ["Adsorption of fluorinating gases on bare rutile TiO₂(110), changing the gas", "Adsorption of F2 on rutile TiO₂(110), changing how the surface is ended"], "definition": "The energy of the slab with one adsorbate, less those of the relaxed clean slab and the free adsorbate, so that a negative one means binding. It has no zero-point, thermal or spin–orbit term.", "method": "Plane-wave PAW DFT, with a dipole correction and Gaussian smearing of 0.01 eV, extrapolated to none. r²SCAN+rVV10 relaxed the slabs at a cutoff of 570 eV with a shifted 2×2 mesh. rev-vdW-DF2, RPBE-D3, HSE06-D3 and ωB97M-V are self-consistent single points on those structures, at 510 eV (570 for ωB97M-V). D3 is the dftd3 library's, with zero damping for RPBE and Becke–Johnson damping for HSE06. The free adsorbate is in a box, at Γ. The DFT code's cutoffs are the middle of a smooth edge, and its single points have its search for lower electronic states. The slab's runs have no spin, and that with the adsorbate was tested for a magnetic state.", "slab": "The slab was cut from the bulk crystal, with 3 trilayers, of which the lowest is held. Its back has split water, which stands in for the crystal below. Its cell has 78 O, 12 H and 36 Ti, and one adsorbate on one side, which is 0.87 per nm².", "search": "The learned potential PET-MAD with D3 proposed poses from 80 starts and 24 further moves, and a second search proposed other sites for a product. DFT took a few steps in 12 trials, and went on to relax 7. The search was for the whole molecule, and didn't look for its reactions, whose products may lie much lower. Starts were put in contact, so a barrier may lie between the gas and a structure here.", "known_errors": "Against 25 measured energies of small molecules on bare MgO, TiO₂ and ZnO, r²SCAN+rVV10 passed our check. It missed them by 0.12 eV on average (20% of their mean), always binding too strongly, and changes between like cases by 0.08 eV (23%). The other methods' errors in the energies were 9% in rev-vdW-DF2, 17% in RPBE-D3, 24% in HSE06-D3 and 19% in ωB97M-V. None of those adsorbates had F, so this case counts as unchecked. In 76 adsorptions of molecules on silicon and, less often, its oxide and nitride, mostly weak ones, the mean differences from our values corrected to CCSD(T) were 8% (0.05 eV) for r²SCAN+rVV10, 10% for rev-vdW-DF2, 12% for ωB97M-V, 15% for RPBE-D3 and 17% for HSE06-D3. In 70 random cases, two searches that were at least as thorough as this one differed by over 0.05 eV in five (by up to 1.2 eV, or about 50%), and in a sixth only one of them found a minimum with the molecule whole. So a lower structure is missed in a few per cent or more. In 25 cases, 1.3 to 2 times the area moved the energy by 0.02 eV on average (1%), and 0.19 at most. In 27 cases on nine crystalline faces, a slab half as thick again moved it by 0.01 eV on average (1%) and 0.08 at most, but on rutile TiO₂(110) the thickness moved it by up to 0.3 eV (12%).", "notes": ["Binding on this face swings with the number of layers. On the bare slab, split water is bound about 0.1 eV (8%) more strongly than the mean for six and seven layers, and NH₃ within 2% of it. The slab's highest filled level lies in its lower half, about 0.3 eV inside the upper half's gap."], "adsorption_energy_eV": {"r²SCAN+rVV10": -0.33, "rev-vdW-DF2": -0.28, "RPBE-D3": -0.13, "HSE06-D3": -0.05, "ωB97M-V": -0.1}, "agreement": "The 5 functionals agree on the sign. They span 0.28 eV, or 85% of r²SCAN+rVV10's value.", "lower_product_from_another_start": {"about": "So in r²SCAN+rVV10 the whole adsorbate is at best metastable. The barrier to this wasn't calculated and may be high, and other products may lie lower.", "mesh": "This state may have a partly filled band, so it and the clean slab also had single points with a shifted 4×4 mesh. Those move its energy in r²SCAN+rVV10 only by 0.01 eV (0% of the first value), and the first mesh's values are kept.", "binding": "It is split into 2 × F (bonded to the surface's Ti). Within the adsorbate 1 F–F bond opened.", "energy_from_the_same_zero_eV": {"r²SCAN+rVV10": -3.05, "rev-vdW-DF2": -3.19, "RPBE-D3": -2.91, "HSE06-D3": -1.35, "ωB97M-V": null}, "why_null": {"ωB97M-V": "This state may have a partly filled band, which a hybrid with full exchange at long range doesn't suit."}}, "in_r²SCAN+rVV10": {"geometry": {"about": "A bond here is a distance within 0.4 Å of the sum of two covalent radii, or 0.3 Å with H.", "binding": "1 of its F is bonded to 1 Ti of the surface.", "bonds_to_the_surface": {"adsorbate F to surface Ti (which had bonds to 5 O)": {"ang": [2.31], "bond_index_ICOBI": [0.13]}}, "height_of_its_lowest_F_over_the_outermost_O_ang": 0.83, "its_most_changed_bonds_free_and_adsorbed_ang": {"F–F": [[1.397, 1.447]]}, "largest_move_in_the_slab_but_for_H_ang": {"O": 0.06}, "shortest_distance_to_its_periodic_images_ang": 9.93}, "parts_of_the_energy_eV": {"straining_the_slab": 0.03, "straining_the_adsorbate": 0.04, "joining_the_two_in_those_shapes": -0.4}, "rVV10's_term_within_the_whole_eV": -0.13, "bader_charges_e": {"net_on_the_adsorbate's_atoms": -0.1, "at_its_closest_bonds_before_and_after": {"adsorbate F": [0.0, -0.09], "surface Ti (which had bonds to 5 O)": [2.33, 2.34]}}, "dipole_of_the_free_adsorbate_debye": 0.0, "shift_of_the_vacuum_level_on_adsorption_eV": -0.02, "vibrations": {"about": "Harmonic and unscaled. The slab is fixed but for atoms bonded to the adsorbate (unless 6.5 or more times as heavy as their partner), so some modes are partly the slab's. The zero-point change is with all of it fixed. The adsorbed list has only modes with over 12% of their kinetic energy on the adsorbate. Modes against the surface are rough, and those under 100 cm⁻¹ aren't listed.", "free_per_cm": [1048], "adsorbed_per_cm": [744, 224, 160, 104], "change_of_zero_point_energy_on_adsorption_eV": 0.02}, "structure": {"about": "In Å, from the slab's nearest atom, with z along the outward normal.", "cell_ang": [[10.972, 0.0, 0.0], [3.312, 10.46, 0.0], [0.0, 0.0, 27.0]], "adsorbate": ["F 0.52 0.08 3.19", "F -0.57 0.09 2.24"], "nearest_atoms_of_the_slab": ["Ti 0.00 0.00 0.00", "O -1.93 0.11 0.32", "O -0.49 -1.87 0.24", "O 0.46 1.87 0.26", "O -1.93 2.62 1.40", "O 1.90 -0.11 0.29", "Ti -2.39 -1.76 -0.04", "O 1.89 -2.60 1.41", "Ti -3.13 1.76 0.35", "Ti -0.74 3.49 0.34"]}}, "orbital_levels_from_the_vacuum_eV": {"about": "A thin slab's edges differ from a thick crystal's, and may be those of either face. An empty level within 1.2 eV of the vacuum is left out.", "r²SCAN+rVV10": {"clean_slab_over_the_whole_zone": {"highest_filled": -7.53, "lowest_empty": -5.3}, "free_adsorbate": {"highest_filled": -9.88, "lowest_empty": -5.14}, "clean_slab_on_the_mesh": {"highest_filled": -7.59, "lowest_empty": -5.22}, "with_the_adsorbate_on_the_mesh": {"highest_filled": -7.58, "lowest_empty": -6.59, "shares_of_those_on_the_adsorbate": [0.0, 0.92]}}, "HSE06": {"clean_slab_over_the_whole_zone": {"highest_filled": -8.26, "lowest_empty": -4.88}, "free_adsorbate": {"highest_filled": -11.32, "lowest_empty": -4.13}, "clean_slab_on_the_mesh": {"highest_filled": -8.33, "lowest_empty": -4.82}, "with_the_adsorbate_on_the_mesh": {"highest_filled": -8.24, "lowest_empty": -5.85, "shares_of_those_on_the_adsorbate": [0.0, 0.93]}}}, "runs_below": "They are those on the slab with its adsorbate, and any that ran out of memory. The references' had like inputs, and are left out with their warnings. The first steps were stopped after six on purpose, which the DFT code can call a failure.", "run_times": ["search for poses with the learned potential PET-MAD-S 1.6.0 and D3 (128 atoms): 1,031 s on 16 vCPUs (AMD EPYC).", "r²SCAN+rVV10 first steps from several poses in the DFT code, 4 runs (128 atoms): 1,015 to 2,023 s each on 8 vCPUs (Intel Xeon).", "r²SCAN+rVV10 relaxation, 6 runs (128 atoms): 174 to 1,325 s each on 8 vCPUs (AMD EPYC, Intel Xeon).", "relaxations with a learned potential, and not DFT (128 atoms): 26 s on one shared H100.", "r²SCAN+rVV10 forces at displaced structures, for vibrations, in the DFT code (128 atoms): 3,389 s on 8 vCPUs (Intel Xeon).", "r²SCAN+rVV10 single point, 3 runs (128 atoms): 378 to 1,101 s each on 16 vCPUs (AMD EPYC, Intel Xeon).", "rev-vdW-DF2 and RPBE single points, 2 runs (128 atoms): 100 to 145 s each on 8 vCPUs (AMD EPYC).", "run in the DFT code that needed more memory, 4 runs: 474 to 4,610 s each on 8 vCPUs (AMD EPYC, Intel Xeon).", "HSE06 single point, 2 runs (128 atoms): 1,672 to 2,998 s each on 16 vCPUs (Intel Xeon).", "ωB97M-V single point (128 atoms): 7,344 s on 16 vCPUs (Intel Xeon).", "run in the DFT code that needed more memory: 5,600 s on 16 vCPUs (AMD EPYC).", "ωB97M-V single point (128 atoms): 16,234 s on 32 vCPUs (Intel Xeon)."]}